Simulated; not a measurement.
{"material": "A free film of polar orthorhombic (Pca2₁) HfO2 with (101) faces, 8 layers of cations thick, at its crystal's own lattice, with 1 × (O replaced by N on the polarisation's positive face and O replaced by F on its negative one) in the cell", "series": ["A free film of polar orthorhombic (Pca2₁) HfO2 with (101) faces, 8 layers of cations thick, at its crystal's own lattice. What changes is what cancels the polarisation's bound charge.", "A free film of a compound in the phase polar orthorhombic (Pca2₁) with (101) faces, 8 layers of cations thick, at its crystal's own lattice, with 1 × (O replaced by N on the polarisation's positive face and O replaced by F on its negative one) in the cell. What changes is the compound."], "method": "Plane-wave PAW DFT in VASP 6.6.1, with static nuclei and a 600 eV cutoff, on a neutral periodic film of Hf16O30FN with 14 Å of vacuum and a dipole correction. It was cut from the crystal's r²SCAN+rVV10 structure (indexed on a cell of 5.225, 5.015 and 5.038 Å at 90.0°, 90.0° and 90.0°), with a face of 5.015 × 7.258 Å at 90.0°. Energies are on a 2×1 k-mesh that is shifted off Γ. Levels are on a 2×2 one with Γ, which can miss a band's edge, and so are HSE06's energies, as differences from r²SCAN+rVV10's. One-shot HSE06 is HSE06's energy and levels on r²SCAN+rVV10's orbitals, without self-consistency. There is no vibrational energy, substrate or electrode. The learned potential PET-MAD, with an electrostatic term of ours, relaxed 837 arrangements of a face on 1 cut of the crystal, with the inside held, and then 42 whole films. With its steps, r²SCAN+rVV10 relaxed 6 structures, and this is the lowest that keeps the phase. The others ended +0.05, +0.12, +0.64, +0.77 and +0.80 eV from it. No larger cell was searched, and no other phase unless the film fell into it. Every atom was free, with no symmetry. The other functionals' values are single points on that structure and on its crystal's. By our own marks, a film keeps its phase if at most a twentieth of its middle layers' bonds break, as few are new, and as vectors they lie within 0.35 Å of the crystal's on average. A bond that moves by over 1.2 Å counts as broken.", "known_errors": ["We have no measured energy for this sort of ending.", "The crystals' ionisation energies in HSE06, one-shot or self-consistent, against 9 from photoemission on oxides and GaN: 7% off on average (our mark is 10%), and 3 are too large in size; the changes between them are 71% off (mark 50%), and 24 of 27 go the right way. This missed our marks.", "A search with twice the effort, from another seed, found a lower form, by over 0.02 J/m², in 3 of 34 films with an ending or moved ions that keep their phase. The largest gain was 0.09 J/m², or 8% of their mean surface energy.", "The records give the forms so found, but a film with no such start may have missed as much.", "In PBEsol, Quantum ESPRESSO's energies for each area differ from VASP's by 1.1% on average, in 82 of our bare films.", "On average over the 348 of our bare HfO2 films that had both, one-shot HSE06 differs from self-consistent HSE06 by 0.3% in the energy for each area, +0.05 eV (+0.6%) in the ionisation energy and +0.13 eV (+2.5%) in the gap.", "Another code, our DFT code, with its own PAW files, puts the polar, antipolar and tetragonal crystals' r²SCAN+rVV10 energies over the monoclinic's within 2.1 meV per cation of VASP's, and within 3.5%."], "doubts": ["Some of these results are doubtful; see the notes after them."], "thickness_at_the_crystal's_density_nm": 1.45, "r²SCAN+rVV10_phase": "Of the 81 bonds that its middle has as cut, it has broken 0, and it has made 0 new. As vectors they lie 0.10 Å from the crystal's. The coordination there is 6.7. So it keeps its phase.", "energies": {"about": "The film's energy over that of its crystal and the gases, for the area of its two faces, so it's their mean. The cell takes up 1 HF and 1 NH3 and gives off 2 H2O, as free molecules at 0 K.", "surface_energy_J_per_m2": {"r²SCAN+rVV10": 2.274, "r²SCAN": 1.997, "PBEsol": 1.852, "LDA": 2.133, "one-shot HSE06": 1.799, "HSE06": 1.792, "spread_as_percent_of_the_main_value": 21}, "the_compound's_usual_phase": "monoclinic (P2₁/c)", "the_film's_energy_over_that_phase's_crystal_and_the_gases_meV_per_cation": {"r²SCAN+rVV10": 690.4, "r²SCAN": 628.7, "PBEsol": 585.8, "LDA": 654.2, "one-shot HSE06": 582.7, "HSE06": 581.3}, "its_own_crystal's_part_of_that_meV_per_cation": {"r²SCAN+rVV10": 44.8, "r²SCAN": 61.7, "PBEsol": 60.0, "LDA": 48.6, "one-shot HSE06": 71.9, "HSE06": 72.4}, "energy_of_the_change_from_the_bare_film_eV": {"for": "each pair of charges", "r²SCAN+rVV10": -0.436, "r²SCAN": -0.461, "PBEsol": -0.537, "LDA": -0.334, "one-shot HSE06": -0.601, "HSE06": -0.596, "methods_agree_on_the_sign": "yes"}}, "r²SCAN+rVV10_stress": {"about": "The film's stress beyond its crystal's, as the mean of its two faces. It's positive where a face would shrink, and x is along the cell's first axis.", "surface_stress_N_per_m": {"xx": -1.07, "yy": 3.9, "xy": 0.57}}, "r²SCAN+rVV10_polarisation": {"the_crystal's_bound_charge_by_formal_charges": "0.91 e on each face of the cell (40 μC/cm²), positive on the bottom", "opposite_charge_of_the_moved_ions_e": 1, "cations'_mean_shift_against_the_anions_along_x_y_and_the_normal_A": {"in_the_crystal": [0.0, -0.199, -0.207], "in_the_film's_middle": [0.0, -0.191, -0.226]}, "about_that_shift": "The film's is the crystal's, plus the mean change in each middle cation's offset from the centre of the 8 anions that are its nearest in the unstrained crystal.", "that_shift_in_the_middle_along_the_crystal's_as_percent_of_it": 103}, "levels_eV": {"the_top's_vacuum_over_the_bottom's": {"r²SCAN+rVV10": 0.73, "r²SCAN": 0.74, "PBEsol": 0.71, "LDA": 0.71, "HSE06": 0.73}, "about_the_edges": "Against the vacuum beside each face. The film's own edges are its last filled and first empty levels, wherever in the film they lie. The crystal's edges are those of the bulk, placed by the mean potential at the middle layers' cations, so they leave out surface states and confinement.", "the_film's_own_edges": {"r²SCAN+rVV10": {"top": {"ionisation_energy": 7.16, "electron_affinity": 3.1}, "bottom": {"ionisation_energy": 6.43, "electron_affinity": 2.38}, "gap": 4.05}, "one-shot HSE06": {"top": {"ionisation_energy": 7.84, "electron_affinity": 2.78}, "bottom": {"ionisation_energy": 7.11, "electron_affinity": 2.05}, "gap": 5.06}, "HSE06": {"top": {"ionisation_energy": 7.78, "electron_affinity": 2.89}, "bottom": {"ionisation_energy": 7.05, "electron_affinity": 2.16}, "gap": 4.89}}, "the_crystal's_edges": {"r²SCAN+rVV10": {"top": {"ionisation_energy": 7.59, "electron_affinity": 2.68}, "bottom": {"ionisation_energy": 6.86, "electron_affinity": 1.95}, "gap": 4.91}, "one-shot HSE06": {"top": {"ionisation_energy": 8.34, "electron_affinity": 2.19}, "bottom": {"ionisation_energy": 7.62, "electron_affinity": 1.46}, "gap": 6.15}, "HSE06": {"top": {"ionisation_energy": 8.31, "electron_affinity": 2.25}, "bottom": {"ionisation_energy": 7.59, "electron_affinity": 1.52}, "gap": 6.06}}, "change_in_the_crystal's_ionisation_energy_from_the_bare_film_as_the_faces'_mean": {"r²SCAN+rVV10": 0.45, "one-shot HSE06": 0.45, "HSE06": 0.46, "methods_agree_on_the_sign": "yes"}}, "r²SCAN+rVV10_structure": {"about": "Coordinations are Hoppe's effective ones, with their weighted bond lengths. An anion's charge is Bader's, with its hydrogens'. A face's anions are those down to 1.2 Å under its outer layer of cations.", "space_group_within_0.05_A": "P1", "its_cut_leaves_two_like_faces": false, "the_crystal": {"coordination": 6.8, "bond_A": 2.131, "bader_charge_e": 2.66, "anions": ["4 O on 3 cations at 2.10 Å, -1.32 e", "4 O on 4 cations at 2.17 Å, -1.34 e"]}, "layers_of_cations_from_the_top": {"coordination": [5.1, 6.5, 6.8, 6.7, 6.7, 6.8, 6.2, 4.7], "bond_A": [2.046, 2.127, 2.129, 2.127, 2.129, 2.142, 2.122, 2.046], "bader_charge_e": [2.62, 2.66, 2.66, 2.66, 2.66, 2.64, 2.6, 2.52]}, "spacings_between_them_A": [1.641, 1.918, 1.782, 1.82, 1.84, 1.811, 1.686], "their_changes_from_the_crystal's_percent": [-9.5, 5.7, -1.7, 0.4, 1.4, -0.1, -7.0], "each_face's_anions_and_any_foreign_ones_inside": {"top": ["1 F on 1 cation at 1.91 Å, -0.70 e", "4 O on 3 cations at 2.11 Å, -1.31 e"], "bottom": ["2 O on 2 cations at 2.01 Å, -1.29 e", "2 O on 3 cations at 2.12 Å, -1.33 e"], "inside": ["1 N on 4 cations at 2.14 Å, -1.65 e"]}, "cell_A": [[5.015, 0.0, 0.0], [0.0, 7.258, 0.0], [0.0, 0.0, 29.4]], "fractional_positions": {"F": "0.8103 0.2314 0.7624", "O": "0.4876 0.5096 0.7022; 0.5555 0.0089 0.6951; 0.9749 0.5425 0.6946; 0.0681 0.2161 0.6663; 0.9466 0.8392 0.6374; 0.4458 0.7382 0.6361; 0.5252 0.2697 0.6340; 0.9279 0.4913 0.6006; 0.5511 0.9976 0.5776; 0.0752 0.1137 0.5753; 0.4644 0.5150 0.5708; 0.0701 0.7542 0.5403; 0.4582 0.2526 0.5144; 0.9291 0.3727 0.5116; 0.5378 0.7741 0.5107; 0.9252 0.0155 0.4805; 0.5416 0.5113 0.4532; 0.0711 0.6360 0.4507; 0.4608 0.0324 0.4479; 0.0780 0.2726 0.4182; 0.4604 0.7726 0.3926; 0.9335 0.8996 0.3902; 0.5410 0.2910 0.3842; 0.9272 0.5312 0.3578; 0.0602 0.1647 0.3253; 0.4529 0.5610 0.3245; 0.0489 0.8117 0.2939; 0.8983 0.4647 0.2665; 0.4223 0.2987 0.2613; 0.4154 0.8026 0.2376", "Hf": "0.7356 0.2847 0.7001; 0.7027 0.7476 0.6880; 0.2413 0.4789 0.6436; 0.2807 0.0171 0.6329; 0.7343 0.7345 0.5766; 0.7301 0.2713 0.5694; 0.2652 0.9974 0.5163; 0.2671 0.5266 0.5084; 0.7339 0.2541 0.4533; 0.7322 0.7893 0.4476; 0.2657 0.5128 0.3936; 0.2761 0.0530 0.3821; 0.7451 0.7751 0.3359; 0.7214 0.3148 0.3166; 0.2900 0.0307 0.2727; 0.2548 0.5736 0.2652", "N": "0.5442 0.0229 0.3231"}}, "notes_on_the_results": {"doubts": ["The bare film that its change counts from is only metastable, 0.27 J/m² over one that has left the phase, in r²SCAN+rVV10."]}, "run_times": ["a crystal's r²SCAN+rVV10 relaxation in VASP, with steps from PET-MAD (12 atoms): 430 s on 8 vCPUs (AMD EPYC).", "a search of the faces with the learned potential PET-MAD, 5 runs (48 atoms): 256 to 490 s each on 16 vCPUs (AMD EPYC, Intel Xeon).", "a film's r²SCAN+rVV10 relaxation in VASP, with steps from PET-MAD, 10 runs (48 atoms): 435 to 1,307 s each on 16 vCPUs (AMD EPYC, Intel Xeon).", "relaxations with the learned potential PET-MAD, 5 runs (48 atoms): 38 to 105 s each on 8 vCPUs (AMD EPYC, Intel Xeon).", "a film's single points in VASP, in r²SCAN+rVV10, r²SCAN, PBEsol and the LDA, with Bader's charges by critic2, 2 runs (48 atoms): 699 to 725 s each on 16 vCPUs (AMD EPYC).", "a film's one-shot HSE06 single point in VASP, after one in r²SCAN+rVV10, 2 runs (48 atoms): 461 to 668 s each on 16 vCPUs (AMD EPYC, Intel Xeon).", "a film's HSE06 single point in VASP, after one in r²SCAN+rVV10, 2 runs (48 atoms): 3,034 to 4,886 s each on 32 vCPUs (Intel Xeon).", "a crystal's single points in VASP, in r²SCAN+rVV10, r²SCAN, PBEsol and the LDA, with Bader's charges by critic2, 2 runs (12 atoms): 183 to 257 s each on 8 vCPUs (AMD EPYC).", "a crystal's one-shot HSE06 single point in VASP, after one in r²SCAN+rVV10, 3 runs (12 atoms): 124 to 227 s each on 8 vCPUs (AMD EPYC).", "a crystal's HSE06 single point in VASP, after one in r²SCAN+rVV10, 3 runs (12 atoms): 583 to 751 s each on 32 vCPUs (AMD EPYC).", "a crystal's r²SCAN+rVV10 relaxation in VASP, with steps from PET-MAD (12 atoms): 473 s on 16 vCPUs (AMD EPYC).", "a crystal's single points in VASP, in r²SCAN+rVV10, r²SCAN, PBEsol and the LDA, with Bader's charges by critic2 (12 atoms): 176 s on 16 vCPUs (AMD EPYC).", "a molecule's r²SCAN+rVV10 relaxation in VASP, and its single points in the other functionals, 3 runs (2 to 4 atoms): 344 to 496 s each on 16 vCPUs (AMD EPYC, Intel Xeon)."]}